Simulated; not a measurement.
{"formula": "K4Al3Si3O12Cl", "space_group": "P-43n", "property": "refractive index and optical absorption", "method": {"name": "r²SCAN by independent particles, moved to HSE06's gap, without excitons, local fields, phonons or spin–orbit coupling", "program": "dft", "known_error": "In our tests on 54 crystals with direct gaps over 1.2 eV, it missed the refractive index measured below the gap by 3% on average, while Abbe numbers were about a quarter too high, and absorption near the edge was often only half the measured."}, "notes": ["The onsets share the error of HSE06's gap. In our tests on 19 crystals other than halides to which it gave over 6 eV, HSE06 missed the measured gap, mostly an edge of absorption, by 0.65 eV on average, and was usually too narrow.", "The remaining notes are on the crystal's structure and ground state.", "The gap in r²SCAN is typically 20 to 30% too narrow, by our tests."], "values": {"refractive_index_at_long_wavelengths": 1.48, "electronic_permittivity": 2.2, "refractive_index_at_589_nm": 1.49, "abbe_number": 71, "onset_of_direct_absorption_at_1_per_μm_eV": 6.75, "onset_above_band_gap_eV": 0.45, "onset_of_direct_absorption_at_10_per_μm_eV": 7.95, "direct_absorption_at_589_nm_per_μm": 0, "efficiency_of_an_ideal_solar_cell_0.5_μm_thick_by_direct_absorption_percent": 0.0}, "structure": {"cell": {"a": 9.283}, "sites": [["K", "8e", 0.1878, 0.1878, 0.1878], ["Al", "6c", 0.25, 0.5, 0], ["Si", "6d", 0.25, 0, 0.5], ["O", "24i", 0.0207, 0.3557, 0.6536], ["Cl", "2a", 0, 0, 0]], "relaxed_in": "r²SCAN", "starting_structure": "a calculated one from the Materials Project"}, "ground_state": {"method": "r²SCAN", "program": "dft", "energy_above_hull_meV_per_atom": 3, "magnetic_order": "none"}, "notes_on_the_results": {"notes": ["Every transition is moved up by 1.10 eV, which makes the least direct gap 6.30 eV, as in HSE06. That is also its band gap.", "The transition across r²SCAN's least direct gap, at Γ, is forbidden or nearly so: its Kane energy 2|p|²/m is under 0.01 eV. The first transition at that point whose mean Kane energy is 1 eV or more lies 1.57 eV higher.", "Direct absorption that is under 1 per μm, but can still matter in a thick piece, begins at the least direct gap of 6.30 eV.", "Up to 13 eV, the mean ε₂, smoothed, has 5 peaks, of which the lowest in energy and the most prominent are 1.9 at 9.3 eV, 1.6 at 10.1 eV, 2.6 at 11.0 eV and 2.0 at 12.2 eV."]}, "run_times": {"this_property": ["HSE06 single point (46 atoms, 2×2×2 k-mesh): 17 s on 32 vCPUs (AMD EPYC).", "r²SCAN single point with independent-particle optics (46 atoms, 3×3×3 k-mesh, 159 empty bands): 4.9 min on 16 vCPUs (AMD EPYC).", "r²SCAN single point with independent-particle optics (46 atoms, 3×3×3 k-mesh, 1 k-point for the optics, 96 empty bands): 64 s on 4 vCPUs (AMD EPYC).", "Together these used 91 vCPU-minutes."]}}